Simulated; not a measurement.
{"formula": "Nb5Cr4Mn", "space_group": "P4/mmm", "property": "relaxed structure and formation energy", "method": {"name": "r²SCAN", "program": "dft", "known_error": "On magnetic metals in our tests, it missed measured formation enthalpies by 0.08 eV per atom and volumes by 2% on average. Its competing phases and elements may have used any of our builds. Put on one zero, their energies agreed within 0.13 meV per atom in nine of ten, but about one magnetic run in fifty ended in another state."}, "notes": ["A learned potential took the relaxation's first steps, and DFT finished it. No distortion of lower symmetry was looked for, except any that an order of spins or orbitals brings, so the crystal may be unstable against one.", "The hull is built from a list of measured and predicted phases of these elements, in the same method. Most of those were relaxed by a learned potential and then loosely by DFT, which in a few left the potential's cell as it was.", "In our tests the cohesive energies of 22 transition metals missed by 0.4 eV per atom on average, and a compound carries its elements' errors in proportion.", "The states at the Fermi level are averaged over about 0.1 eV.", "A label such as Nb1 counts that element's sites, in the structure's order.", "The formation energy is relative to bcc Nb, antiferromagnetic bcc Cr and antiferromagnetic δ-Mn (lower in r²SCAN than its usual form).", "Our list of phases has no other structure of this formula, so none was compared.", "r²SCAN puts the magnetic metals Cr, Fe and Co too low in energy beside many of their compounds, so one that has been made can seem unstable, most of all where that element is among its competing phases. In our tests, the formation energies of CoSb, Co₂P, Zr₂Co, HfCo₂, FeGe, FeSi and Cr₃Si lay about 0.1 to 0.2 eV per atom above measured ones, but those of Pt's alloys with Cr or Fe (CrPt₃, FePt, FePt₃ and Fe₃Pt) lay about as far below.", "r²SCAN can give a metal moments that are too large, or that the real one lacks, and can choose the wrong order."], "caution": "Some of these results are doubtful; see the notes after them.", "structure": {"cell": {"a": 3.09, "c": 15.498}, "sites": [["Nb", "1a", 0, 0, 0], ["Nb", "2g", 0, 0, 0.2014], ["Nb", "2g", 0, 0, 0.402], ["Cr", "2h", 0.5, 0.5, 0.1005], ["Cr", "2h", 0.5, 0.5, 0.3016], ["Mn", "1d", 0.5, 0.5, 0.5]], "relaxed_in": "r²SCAN", "before_relaxation": {"source": "a guess, made by putting other elements into a known structure and scaling its cell", "space_group": "P4/mmm", "cell": {"a": 3.076, "c": 15.395}, "sites": [["Nb", "1a", 0, 0, 0], ["Nb", "2g", 0, 0, 0.2036], ["Nb", "2g", 0, 0, 0.4058], ["Cr", "2h", 0.5, 0.5, 0.1016], ["Cr", "2h", 0.5, 0.5, 0.3049], ["Mn", "1d", 0.5, 0.5, 0.5]]}}, "values": {"formation_energy_eV_per_atom": 0.138, "energy_above_hull_meV_per_atom": 143, "cohesive_energy_eV_per_atom": 4.8, "band_gap_eV": 0.0, "states_at_fermi_level_per_eV_per_atom": 0.78, "unenhanced_sommerfeld_coefficient_mJ_per_K2_per_mol_of_atoms": 1.85, "density_g_per_cm3": 8.16, "volume_Å3_per_atom": 14.8, "magnetic_order": "ferromagnetic", "kind_of_order_is_decided_in_this_method": false, "net_moment_μB_per_formula_unit": 2.92, "dimensions_of_bonding": 3, "is_polar": false, "nearest_neighbours_Å": {"Nb–Mn": 2.66, "Nb–Cr": 2.68}, "neighbours": {"Nb1": "8 Cr at 2.68 Å and 6 Nb (4 at 3.09 and 2 at 3.12 Å)", "Nb2": "8 Cr (4 at 2.68 and 4 at 2.69 Å) and 6 Nb (4 at 3.09, 1 at 3.11 and 1 at 3.12 Å)", "Nb3": "4 Mn at 2.66 Å, 4 Cr at 2.68 Å and 6 Nb (1 at 3.04, 4 at 3.09 and 1 at 3.11 Å)", "Cr1": "8 Nb (4 at 2.68 and 4 at 2.69 Å) and 6 Cr (4 at 3.09 and 2 at 3.12 Å)", "Cr2": "8 Nb at 2.68 Å, 1 Mn at 3.08 Å and 5 Cr (4 at 3.09 and 1 at 3.12 Å)", "Mn": "8 Nb at 2.66 Å, 2 Cr at 3.08 Å and 4 Mn at 3.09 Å"}, "lowest_mixture_of_other_formulas": [{"formula": "Nb", "share_of_atoms": 0.45}, {"formula": "Cr", "share_of_atoms": 0.4}, {"formula": "NbMn2", "space_group": "Ama2", "share_of_atoms": 0.15, "formation_energy_eV_per_atom": -0.037}], "energy_above_that_mixture_meV_per_atom": 143}, "notes_on_the_results": {"notes": ["The magnetic order is undecided, since the lowest states are too close to rank with confidence."]}, "run_times": {"relaxation_and_ground_state": ["The learned potential PET-OMat, first guess at the structure, which DFT may not use (10 atoms): 7 s on 4 vCPUs (AMD EPYC).", "r²SCAN single point, 3 runs (10 atoms, spin-polarised): from 40 s (64 k-points) to 61 s (288 k-points, light settings) on 4 vCPUs (AMD EPYC), summing to 2.5 min.", "r²SCAN single point (20 atoms, 144 k-points, spin-polarised, light settings): 2.9 min on 16 vCPUs (AMD EPYC).", "r²SCAN relaxation, 8 runs (10 atoms, spin-polarised): from 12 s (576 k-points, 4 steps) to 22 s (256 k-points, 7 steps) on 16 vCPUs (AMD EPYC), summing to 2.3 min.", "r²SCAN single point, 21 runs (10 atoms): from 12 s (324 k-points, light settings) to 53 s (576 k-points, spin-polarised) on 4 vCPUs (AMD EPYC), summing to 11 min.", "r²SCAN single point, 20 runs (20 atoms, spin-polarised, light settings): from 18 s (162 k-points) to 82 s (200 k-points) on 16 vCPUs (AMD EPYC), summing to 11 min.", "r²SCAN single point with band energies (10 atoms, 576 k-points, bands at 162 k-points, spin-polarised): 22 s on 16 vCPUs (AMD EPYC).", "Together these used 5.4 vCPU-hours."]}}